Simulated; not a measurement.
{"formula": "AuGa2Cl8", "space_group": "C2/m", "property": "magnetic ground state among collinear orders", "method": {"name": "r²SCAN+rVV10", "program": "dft", "known_error": "On insulators without a U in our tests, it told rightly whether a magnet has a net moment or is an antiferromagnet in 124 of 135, missed measured ordered moments by 0.4 μB on average, and gave an order to 9 of 22 that really have none. Its competing phases and elements may have used any of our builds. Put on one zero, their energies agreed within 0.13 meV per atom in nine of ten, but about one magnetic run in fifty ended in another state."}, "notes": ["The moments are spins alone, and a site's is that within a sphere whose radius is about 0.4 of its atom's shortest bond.", "A label such as Cl3 counts that element's sites, in the structure's order.", "The values with spin–orbit coupling rest on a further run, with no atom moved and the spins started along c. All the others leave it out.", "Without a U, the gap in r²SCAN+rVV10 of a compound with moments on an open d shell can be several times too narrow."], "caution": "Some of these results are doubtful; see the notes after them.", "values": {"magnetic_order": "antiferromagnetic", "kind_of_order_is_decided_in_this_method": true, "net_moment_μB_per_formula_unit": 0.0, "site_moments_μB": {"Au": [0.45, -0.45], "Cl3": [0.1, -0.1]}, "with_spin_orbit": {"sizes_of_spin_moments_μB": {"Au": 0.45}}, "without_it_on_the_same_k_points": {"sizes_of_spin_moments_μB": {"Au": 0.45}}, "list_of_orders": [{"order": "the ground state's order (spins opposed in all of the Au–Au pairs at 6.79 Å and half at 6.99 Å)", "energy_meV_per_magnetic_atom": -1.2}, {"order": "spins opposed in none of the Au–Au pairs at 6.79 Å and half at 6.99 Å", "energy_meV_per_magnetic_atom": -1.1}, {"order": "spins opposed in all of the Au–Au pairs at 6.79 Å and none at 6.99 Å", "energy_meV_per_magnetic_atom": -0.2}, {"order": "spins opposed in none of the Au–Au pairs at 6.79 Å and all at 6.99 Å", "energy_meV_per_magnetic_atom": -0.1}, {"order": "parallel spins", "energy_meV_per_magnetic_atom": 0}]}, "structure": {"cell": {"a": 11.954, "b": 7.256, "c": 6.791, "beta": 91.21}, "sites": [["Au", "2a", 0, 0, 0], ["Ga", "4i", 0.2137, 0, 0.3268], ["Cl", "4i", 0.1606, 0, 0.6271], ["Cl", "4i", 0.3894, 0, 0.2916], ["Cl", "8j", 0.1239, 0.2272, 0.1585]], "relaxed_in": "r²SCAN+rVV10", "starting_structure": "a calculated one, made by putting other elements into a structure from the Materials Project or the Crystallography Open Database and relaxing it with the learned potential PET-OMat"}, "ground_state": {"method": "r²SCAN+rVV10", "program": "dft", "energy_above_hull_meV_per_atom": 14}, "notes_on_the_results": {"notes": ["By their coarse meshes of k-points, the list's energies can be several meV off.", "The crystal's relaxation moved far from the starting structure.", "Spins are opposed in all of the Au–Au pairs at 6.79 Å and in half at 6.99 Å. The spins form alternating (1 1 −1) layers, 4.6 Å apart. With its spins parallel, the net moment is 1.00 μB per formula unit, which counts the spin outside the spheres too.", "This is the lowest state found from 11 collinear starts. The list's distances and energies, per Au, are from rougher runs with fewer k-points, on the structure relaxed from parallel spins. With the full k-points, and relaxed only where that promised a gain, this state lies 1.2 meV per Au below parallel spins. Relaxing this order promised next to no gain, so its structure is the one to which the parallel start relaxed. The list leaves out further states, from −0.1 up."]}}